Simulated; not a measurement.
{"formula": "Ti3Mo3Ga2", "space_group": "R32", "property": "magnetic ground state among collinear orders", "method": {"name": "r²SCAN", "program": "dft", "known_error": "On metals with no moment on V to Ni or in an f shell in our tests, it told rightly whether a magnet has a net moment or is an antiferromagnet in 4 of 7, gave moments to 7 of 18 that have no magnetic order, and made weak magnets' moments several times too large. Its competing phases and elements may have used any of our builds. Put on one zero, their energies agreed within 0.13 meV per atom in nine of ten, but about one magnetic run in fifty ended in another state."}, "notes": ["The moments are spins alone, and a site's is that within a sphere whose radius is about 0.4 of its atom's shortest bond.", "The polarisation is averaged over about 0.1 eV."], "caution": "Some of these results are doubtful; see the notes after them.", "values": {"magnetic_order": "ferromagnetic", "kind_of_order_is_decided_in_this_method": false, "net_moment_μB_per_formula_unit": 0.51, "magnetisation_T": 0.048, "site_moments_μB": {"Ti": 0.14, "Mo": -0.04}, "spin_polarisation_at_fermi_level_percent": 14, "list_of_orders": [{"order": "parallel spins", "energy_meV_per_magnetic_atom": 0}, {"order": "no moments", "energy_meV_per_magnetic_atom": 4.9}]}, "structure": {"cell": {"a": 7.067, "c": 8.584}, "sites": [["Ti", "9d", 0.7358, 0, 0], ["Mo", "9e", 0.2491, 0, 0.5], ["Ga", "6c", 0, 0, 0.2489]], "relaxed_in": "r²SCAN", "starting_structure": "a calculated one from the Open Quantum Materials Database"}, "ground_state": {"method": "r²SCAN", "program": "dft", "energy_above_hull_meV_per_atom": 66}, "notes_on_the_results": {"notes": ["By their coarse meshes of k-points, the list's energies can be several meV off.", "The magnetic order is undecided, since the lowest states are too close to rank with confidence. One of them has no moments, and the values are for another. DFT often gives a metal weak moments that the real one lacks, so this one's may not be real.", "This is the lowest state found from eight collinear starts. The list's distances and energies, per Ti, are from rougher runs with fewer k-points, on the structure relaxed from parallel spins. With the two compared states relaxed and with the full k-points, the best other state lies 3.8 meV per Ti higher."]}}